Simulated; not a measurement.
{"formula": "LiCaRhF6", "space_group": "P-31c", "property": "refractive index and optical absorption", "method": {"name": "r²SCAN by independent particles, moved to HSE06's gap, without excitons, local fields, phonons or spin–orbit coupling", "program": "dft", "known_error": "In our tests on 54 crystals with direct gaps over 1.2 eV, it missed the refractive index measured below the gap by 3% on average, while Abbe numbers were about a quarter too high, and absorption near the edge was often only half the measured."}, "notes": ["If this gap lies between the filled and the empty d levels of Rh, excitations within that shell can absorb light far below it.", "The onsets share the error of HSE06's gap. In our tests on 13 compounds of Ru, Rh or Os without moments, to which it gave under 2.3 eV, HSE06's gap was always wider than the measured one, by 0.35 eV on average.", "The remaining notes are on the crystal's structure and ground state.", "In our tests on compounds of Rh, Ir, Pd, Pt or Au with oxygen or a halogen, the gap in r²SCAN was typically 30 to 50% narrower than HSE06's, which may itself be too wide."], "caution": "Some of these results are doubtful; see the notes after them.", "structure": {"cell": {"a": 5.14, "c": 9.891}, "sites": [["Li", "2c", "1/3", "2/3", 0.25], ["Ca", "2b", 0, 0, 0], ["Rh", "2d", "2/3", "1/3", 0.25], ["F", "12i", 0.0054, 0.3539, 0.6387]], "relaxed_in": "r²SCAN", "starting_structure": "a guess, made by putting other elements into another crystal's structure, and relaxing or resizing it with learned potentials"}, "values": {"refractive_index_at_long_wavelengths": 1.55, "electronic_permittivity": 2.41, "refractive_index_at_589_nm": 1.57, "refractive_index_at_589_nm_by_polarisation": {"across c": 1.57, "along c": 1.56}, "birefringence_at_long_wavelengths": 0.013, "birefringence_at_589_nm": 0.014, "abbe_number": 59, "onset_of_direct_absorption_at_1_per_μm_eV": 4.77, "onset_above_band_gap_eV": 0.03, "onset_of_direct_absorption_at_10_per_μm_eV": 7.83, "direct_absorption_at_589_nm_per_μm": 0, "efficiency_of_an_ideal_solar_cell_0.5_μm_thick_by_direct_absorption_percent": 0.0}, "ground_state": {"method": "r²SCAN", "program": "dft", "energy_above_hull_meV_per_atom": 0, "magnetic_order": "none"}, "notes_on_the_results": {"notes": ["Every transition is moved up by 1.92 eV, which makes the least direct gap 4.75 eV, as in HSE06. That is also its band gap, to within 0.02 eV.", "The transition across r²SCAN's least direct gap, at M, is forbidden or nearly so: its Kane energy 2|p|²/m is under 0.01 eV. No transition at that point up to 3.0 eV higher has a mean Kane energy of 1 eV.", "The polarisations' onsets lie close together: their spread, from where one reaches 1 per μm to where all do, is 0.05 eV.", "Up to 12 eV, the mean ε₂, smoothed by 0.1 eV, has peaks of 0.20 at 4.9 eV, 4.1 at 8.7 eV, 6.1 at 9.3 eV and 0.63 at 11.5 eV.", "Spin–orbit coupling, which is left out, narrows the least direct gap by 0.09 eV, and may move the onsets by as much."]}, "run_times": {"this_property": ["HSE06 single point with band energies (18 atoms, 48 k-points, bands at 6 k-points): 27 s on 16 vCPUs (AMD EPYC).", "r²SCAN single point with independent-particle optics (18 atoms, 75 k-points, 143 bands, k·p interpolation between the k-points): 25 s on 4 vCPUs (AMD EPYC).", "r²SCAN single point with independent-particle optics (18 atoms, 75 k-points, 1 k-point for the optics, 48 empty bands): 9 s on 4 vCPUs (AMD EPYC).", "Together these used 9.5 vCPU-minutes."]}}